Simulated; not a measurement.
{"formula": "SbP2O7", "space_group": "P2_1", "property": "refractive index and optical absorption", "method": {"name": "r²SCAN by independent particles, moved to HSE06's gap, without excitons, local fields, phonons or spin–orbit coupling", "program": "dft", "known_error": "We have no test on magnets, and in our tests on 54 other crystals with direct gaps over 1.2 eV, it missed the refractive index measured below the gap by 3% on average."}, "notes": ["The onsets share the error of HSE06's gap. We have no test on such magnets, and in our tests on 44 magnetic insulators of 3d metals HSE06 missed the measured gap by 0.7 eV on average.", "Coordinates of k are in the reciprocal axes of the conventional cell.", "The remaining notes are on the crystal's structure and ground state.", "r²SCAN can choose the wrong magnetic order, or give one to a crystal that really has none."], "caution": "Some of these results are doubtful; see the notes after them.", "values": {"refractive_index_at_long_wavelengths": 2.49, "electronic_permittivity": 6.34, "refractive_index_at_589_nm": 0.52, "refractive_index_at_589_nm_by_polarisation": {"at 23° from c": 0.08, "along b": 0.06, "at 42° from a": 1.41}, "birefringence_at_long_wavelengths": 0.85, "birefringence_at_589_nm": 1.356, "abbe_number": null, "onset_of_direct_absorption_at_1_per_μm_eV": 1.33, "onset_above_band_gap_eV": 0.15, "onset_of_direct_absorption_at_10_per_μm_eV": 1.33, "direct_absorption_at_589_nm_per_μm": 17, "efficiency_of_an_ideal_solar_cell_0.5_μm_thick_by_direct_absorption_percent": 22.0}, "structure": {"cell": {"a": 4.97, "b": 8.376, "c": 7.171, "beta": 109.05}, "sites": [["Sb", "2a", 0.2177, 0, 0.2253], ["P", "2a", 0.2052, 0.7302, 0.596], ["P", "2a", 0.3986, 0.3181, 0.02], ["O", "2a", 0.0543, 0.1961, 0.3407], ["O", "2a", 0.1141, 0.8241, 0.4049], ["O", "2a", 0.1848, 0.4542, 0.9779], ["O", "2a", 0.2664, 0.1523, 0.008], ["O", "2a", 0.3719, 0.5791, 0.5881], ["O", "2a", 0.4095, 0.8489, 0.7562], ["O", "2a", 0.4092, 0.82, 0.1078]], "relaxed_in": "r²SCAN", "starting_structure": "a calculated one from the Materials Project"}, "ground_state": {"method": "r²SCAN", "program": "dft", "energy_above_hull_meV_per_atom": 69, "magnetic_order": "antiferromagnetic"}, "notes_on_the_results": {"notes": ["Every transition is moved up by 0.81 eV, which makes the least direct gap 1.33 eV, as in HSE06. The band gap in HSE06 is 1.18 eV, and without phonons nothing is absorbed between the two.", "The transition across r²SCAN's least direct gap, at a point near k = (0.33, 0.24, −0.27), is weak: its Kane energy 2|p|²/m is 0.17 eV, as a mean over polarisations. No transition at that point up to 3.0 eV higher has a mean Kane energy of 1 eV. But absorption is strong just above that gap, so the transition across the least direct gap doesn't describe the edge.", "Up to 8 eV, the mean ε₂, smoothed by 0.1 eV, has peaks of 23 at 1.4 eV, 0.90 at 4.2 eV, 0.92 at 5.0 eV and 3.1 at 5.7 eV.", "Light of 589 nm lies above the direct gap, so the index there is the real part of a complex one, which we haven't tested and which can change fast with the wavelength. The mean index rises by 0.6082 from 656 to 486 nm, for an Abbe number of -0.8, which doesn't count, since the crystal absorbs at or near those wavelengths.", "The mean indices, the absorption, its onsets and the efficiency are from n and k averaged over the three principal polarisations, whose permittivities are the eigenvalues of the complex tensor. The electronic permittivity is the mean of those eigenvalues in the static limit, and so needn't be the mean index squared. At 589 nm the three polarisations have indices of 0.06, 0.08 and 1.41, and coefficients 4πk/λ of 22, 27 and 2.0 per μm. Where the polarisations differ much, a real film or powder can be far from their mean, depending on its grains' size and orientation. For the first and second polarisations, ε₁ is negative, and a flat face would reflect 89% of the light, so the coefficient says how fast light dies away inside the crystal, and not how much of a beam is absorbed. Strong transitions at lower photon energies push at least one polarisation's ε₁ near or below zero there. Local fields and those transitions' lifetimes would move and weaken that resonance, so the values at this wavelength are only rough.", "Sunlight (AM1.5G) offers 41.0 mA/cm² above the band gap of 1.18 eV, of which a film 500 nm thick on a mirror, with no reflection at its front, absorbs 27.3 by direct transitions. With only the radiative loss of a perfect absorber with that gap, a film's efficiency would be 22.0%. That is as uncertain as the absorption near the edge.", "At photon energies where a polarisation has a negative ε₁ and an ε₂ under 0.05, it reflects light and hardly absorbs it, so its k counts as zero in the absorption, the onsets and the efficiency.", "The shift exceeds the gap that it corrects, so the strength of the absorption near the edge is uncertain. Where that absorption is strong, the index is uncertain too, even at long wavelengths. In a magnet one shift for all transitions is crude, and those within an ion's own shell, which colour many such crystals, are missing. If p, d or f levels of Sb form a band edge, spin–orbit coupling mixes them, which can brighten a weak or forbidden transition, though not one that parity forbids.", "The remaining notes are on the crystal's structure and ground state.", "The crystal lies 69 meV per atom above another structure of this formula, one from the Materials Project in space group Pna2_1.", "In r²SCAN, a gap as narrow as this crystal's is often half the real one, or less.", "By the formula's charges, its Sb has a partly filled s shell, so in the real crystal those ions may split into two valences, and have no moments. In our tests the lowest forms of BaBiO₃, SrBiO₃ and BiO₂ had two Bi sites and no moments."]}, "run_times": {"this_property": ["HSE06 single point with band energies (20 atoms, 36 k-points, bands at 8 k-points, spin-polarised): 64 s on 16 vCPUs (AMD EPYC).", "r²SCAN single point with independent-particle optics (20 atoms, 144 k-points, 128 bands, k·p interpolation between the k-points, spin-polarised): 1.9 min on 16 vCPUs (AMD EPYC).", "r²SCAN single point with independent-particle optics (20 atoms, 144 k-points, 1 k-point for the optics, 26 empty bands, spin-polarised): 81 s on 16 vCPUs (AMD EPYC).", "Together these used 69 vCPU-minutes."]}}